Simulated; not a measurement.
{"formula": "LiCd2InS4", "space_group": "I-42m", "property": "relaxed structure and formation energy", "method": {"name": "r²SCAN", "program": "dft", "known_error": "On compounds other than oxides and halides in our tests, it missed measured formation enthalpies by 0.06 eV per atom and volumes by 1.6% on average. Its competing phases and elements may have used any of our builds. Put on one zero, their energies agreed within 0.13 meV per atom in nine of ten, but about one magnetic run in fifty ended in another state."}, "notes": ["A learned potential took the relaxation's first steps, and DFT finished it. No distortion of lower symmetry was looked for, except any that an order of spins or orbitals brings, so the crystal may be unstable against one.", "The hull is built from a list of measured and predicted phases of these elements, in the same method. Most of those were relaxed by a learned potential and then loosely by DFT, which in a few left the potential's cell as it was.", "The formation energy is relative to bcc Li, hcp Cd, tetragonal In and orthorhombic S₈.", "Our list of phases has no other structure of this formula, so none was compared.", "The gap in r²SCAN is typically 20 to 30% too narrow, by our tests."], "structure": {"cell": {"a": 5.801, "c": 11.467}, "sites": [["Li", "2a", 0, 0, 0], ["Cd", "4d", 0, 0.5, 0.25], ["In", "2b", 0, 0, 0.5], ["S", "8i", 0.2481, 0.2481, 0.1191]], "relaxed_in": "r²SCAN", "before_relaxation": {"source": "a calculated one from the Alexandria database", "space_group": "I-42m", "cell": {"a": 5.849, "c": 11.549}, "sites": [["Li", "2a", 0, 0, 0], ["Cd", "4d", 0, 0.5, 0.25], ["In", "2b", 0, 0, 0.5], ["S", "8i", 0.2477, 0.2477, 0.1189]]}}, "values": {"formation_energy_eV_per_atom": -0.97, "energy_above_hull_meV_per_atom": 2, "cohesive_energy_eV_per_atom": 3.21, "band_gap_eV": 2.15, "gap_is_direct": true, "least_direct_gap_eV": 2.15, "density_g_per_cm3": 4.09, "volume_Å3_per_atom": 24.12, "magnetic_order": "none", "dimensions_of_bonding": 3, "is_polar": false, "nearest_neighbours_Å": {"Li–S": 2.45, "In–S": 2.48, "Cd–S": 2.54}, "neighbours": {"Li": "4 S at 2.45 Å [LiS₄ tetrahedron]", "Cd": "4 S at 2.54 Å [CdS₄ tetrahedron]", "In": "4 S at 2.48 Å [InS₄ tetrahedron]", "S": "1 Li at 2.45 Å, 1 In at 2.48 Å and 2 Cd at 2.54 Å"}, "lowest_mixture_of_other_formulas": [{"formula": "CdS", "space_group": "P6_3mc", "share_of_atoms": 0.5, "formation_energy_eV_per_atom": -0.81, "structure_is_from": "the Materials Project"}, {"formula": "LiInS2", "space_group": "Pna2_1", "share_of_atoms": 0.5, "formation_energy_eV_per_atom": -1.134, "structure_is_from": "the Materials Project"}], "energy_above_that_mixture_meV_per_atom": 2}, "notes_on_the_results": {"notes": ["Through its 4 S, Li shares corners with 8 Cd and 4 In. Through its 4 S, Cd shares corners with 4 Li, 4 Cd (Cd–S–Cd 108°) and 4 In. Through its 4 S, In shares corners with 4 Li and 8 Cd.", "No moments survive from a start with parallel spins.", "The band gap is direct, at Γ."]}, "run_times": {"relaxation_and_ground_state": ["The learned potential PET-MAD, first guess at the structure, which DFT may not use (8 atoms): 13 s on 4 vCPUs (AMD EPYC).", "r²SCAN single point, 2 runs (8 atoms): 14 s (75 k-points, spin-polarised) and 17 s (200 k-points) on 4 vCPUs (Intel Xeon).", "r²SCAN relaxation (8 atoms, 75 k-points, 4 steps): 8 s on 4 vCPUs (Intel Xeon).", "r²SCAN single point with band energies, 2 runs (8 atoms, 75 k-points): 5 s (bands at 3 k-points) and 10 s (bands at 49 k-points) on 4 vCPUs.", "Together these used 4.5 vCPU-minutes."]}}